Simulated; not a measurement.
{"material": "amorphous Si₀.₆Be₀.₄O₁.₆ on GaN", "family": "amorphous insulators on GaN and silicon carbide", "design": {"channel": "GaN", "host": "Si", "guest": "Be", "share": 0.4, "nitrogen": 0}, "what": "one cell of amorphous Si₀.₆Be₀.₄O₁.₆", "formula": "Be19O77Si29", "method": "Quenched from the melt with the learned potential PET-MAD, which also gave the vibrations, and relaxed with its cell in r²SCAN (our DFT code). The gap with vibrations is from one snapshot, so its difference from the gap at rest is noisy. A gap is at Γ. It passes over one filled level for every 20 anions, and up to as many empty ones that are spread over fewer than ten atoms. The optical permittivity is from r²SCAN in VASP.", "check_against_measurements": {"summary": "Barriers for holes were compared with 18 photoemission values from three groups, mostly of simple oxides on GaN. A change of insulator within one group's values was 0.63 eV off, against 1.03 eV for predicting no change, but among the metal oxides alone it was hardly better than predicting no change. Barriers for electrons failed the same check (1.6 eV off, no better than no change), and oxynitrides, the interface's own dipole and the other properties are unchecked.", "properties": {"barrier for holes": {"bar": "missed, with an error in a change of 0.63 eV, where 0.5 was allowed and predicting no change gives 1.03", "least_change_taken_as_resolved": "0.65 eV"}}, "failed": {"barrier for electrons": "an error in a change of 1.63 eV, against a bar of 0.50 and 1.60 for predicting no change"}}, "known_limit": "Against 12 measured cases on GaN and SiC, ten of this method's conduction edges were within about 0.8 eV, as often high as low. MgO's was about 3 eV too low, and that of an oxide of Al and Ti 1.5 eV too high. So a change in the barrier for electrons between insulators was no better than predicting none.", "caveats": ["By our own rule, a cell is partly crystallised if its cations' strongest Bragg peak is over half a perfect crystal's. Glassy ones have 0.15 to 0.4 of it, and some lie between.", "The hybrid's gaps of these glasses can miss those of real films by about 2 eV either way. Silica's is 9.9 eV against a measured 8.9 (Afanas'ev and Stesmans, 2000), and MgO's barriers on GaN are 2.3 eV for holes and 0.1 for electrons, against a measured 1.2 and 2.8 (Supardan and colleagues, 2019)."], "quench_ps": 14.1, "partly_crystallised": false, "density_g_cm3": 2.167, "optical_permittivity_zz": 2.209, "gap_ev": {"r2scan": 5.61, "hse06": 6.702, "dielectric_dependent_pbe0": 9.531, "dielectric_dependent_pbe0_with_vibrations": 9.138}, "cations": {"Be": {"anions_around": 3.158, "median_bond_angstrom": 1.573}, "Si": {"anions_around": 4.0, "median_bond_angstrom": 1.621}}, "largest_force_left_ev_angstrom": 0.037, "structure_from_learned_potential": {"lattice_angstrom": [[11.898, 0.0, 0.0], [0.0, 11.898, 0.0], [0.0, 0.0, 11.898]], "sites_fractional": [["O", 0.7811, 0.47, 0.8768], ["O", 0.2815, 0.4354, 0.358], ["Si", 0.6469, 0.1885, 0.1727], ["O", 0.1332, 0.6134, 0.0239], ["Si", 0.0547, 0.6425, 0.251], ["O", 0.1515, 0.5043, 0.5159], ["O", 0.818, 0.81, 0.8602], ["Be", 0.4731, 0.0625, 0.8305], ["Be", 0.2281, 0.9577, 0.4902], ["O", 0.3629, 0.5637, 0.5305], ["O", 0.8618, 0.2336, 0.5198], ["O", 0.3182, 0.3496, 0.5494], ["Si", 0.8748, 0.6092, 0.6699], ["Be", 0.1934, 0.1769, 0.5318], ["O", 0.5271, 0.2219, 0.1205], ["Be", 0.1318, 0.8734, 0.9068], ["O", 0.3719, 0.7971, 0.2804], ["Si", 0.8952, 0.5393, 0.9083], ["O", 0.451, 0.766, 0.5307], ["Be", 0.2184, 0.0352, 0.2129], ["O", 0.8414, 0.745, 0.656], ["O", 0.6389, 0.7432, 0.7387], ["O", 0.9672, 0.2413, 0.0273], ["Si", 0.4516, 0.7694, 0.0241], ["O", 0.7545, 0.2557, 0.1219], ["O", 0.3742, 0.8743, 0.0006], ["Be", 0.2907, 0.4142, 0.0484], ["O", 0.0864, 0.2344, 0.5105], ["O", 0.6079, 0.9245, 0.5386], ["O", 0.3627, 0.6673, 0.063], ["O", 0.9813, 0.4572, 0.9706], ["Be", 0.4058, 0.5875, 0.1601], ["Si", 0.2392, 0.8181, 0.2843], ["O", 0.4207, 0.9645, 0.4433], ["O", 0.9666, 0.2253, 0.319], ["O", 0.9816, 0.7325, 0.174], ["Be", 0.9247, 0.76, 0.9114], ["Si", 0.3497, 0.2819, 0.6635], ["O", 0.49, 0.618, 0.2485], ["O", 0.64, 0.2057, 0.3071], ["Si", 0.8544, 0.1817, 0.0586], ["O", 0.3511, 0.4719, 0.1575], ["Si", 0.753, 0.815, 0.7402], ["O", 0.2348, 0.9515, 0.6258], ["O", 0.1862, 0.9754, 0.9726], ["O", 0.3375, 0.0562, 0.2578], ["Si", 0.3669, 0.0756, 0.3847], ["O", 0.7627, 0.5342, 0.6672], ["Si", 0.1782, 0.8309, 0.6773], ["O", 0.5511, 0.1129, 0.921], ["Si", 0.9715, 0.2702, 0.4502], ["O", 0.9082, 0.8365, 0.4627], ["Si", 0.4977, 0.7521, 0.2546], ["Si", 0.9979, 0.1097, 0.2555], ["O", 0.0493, 0.826, 0.644], ["O", 0.3318, 0.3573, 0.769], ["O", 0.9588, 0.5857, 0.5718], ["O", 0.6676, 0.056, 0.1262], ["O", 0.1567, 0.3765, 0.0584], ["O", 0.2475, 0.7295, 0.6173], ["O", 0.3712, 0.3188, 0.9944], ["Si", 0.0247, 0.5229, 0.4715], ["Si", 0.0793, 0.4883, 0.0605], ["O", 0.5192, 0.0119, 0.7223], ["O", 0.3366, 0.1095, 0.0429], ["O", 0.9005, 0.6522, 0.9857], ["Be", 0.7954, 0.9765, 0.1621], ["Si", 0.2782, 0.4653, 0.4908], ["O", 0.6069, 0.3112, 0.4994], ["O", 0.0337, 0.806, 0.9557], ["O", 0.967, 0.4075, 0.4377], ["Si", 0.3717, 0.6809, 0.599], ["Si", 0.6277, 0.0028, 0.6466], ["O", 0.4906, 0.3742, 0.3188], ["Be", 0.3438, 0.393, 0.8855], ["Si", 0.2503, 0.0921, 0.9357], ["Be", 0.9482, 0.8085, 0.575], ["O", 0.4483, 0.1803, 0.4151], ["O", 0.7939, 0.0294, 0.449], ["O", 0.6575, 0.926, 0.9415], ["O", 0.9386, 0.5926, 0.7886], ["O", 0.1167, 0.1094, 0.195], ["O", 0.2125, 0.9025, 0.1763], ["O", 0.3323, 0.2701, 0.203], ["Be", 0.265, 0.6075, 0.9935], ["Si", 0.5121, 0.8661, 0.4638], ["O", 0.5865, 0.5357, 0.8019], ["Be", 0.7624, 0.8649, 0.9682], ["Si", 0.876, 0.9421, 0.3893], ["O", 0.43, 0.6628, 0.721], ["O", 0.2674, 0.1713, 0.647], ["O", 0.1795, 0.6963, 0.2577], ["Si", 0.3656, 0.3872, 0.2646], ["O", 0.2474, 0.0854, 0.4537], ["O", 0.198, 0.8331, 0.8086], ["O", 0.8265, 0.8772, 0.0754], ["O", 0.1646, 0.1924, 0.9238], ["O", 0.5713, 0.8135, 0.3522], ["O", 0.4799, 0.2372, 0.6632], ["O", 0.823, 0.8967, 0.2686], ["O", 0.8893, 0.0855, 0.16], ["Be", 0.2839, 0.0526, 0.6999], ["Be", 0.2692, 0.9135, 0.0578], ["Be", 0.8804, 0.8185, 0.1772], ["O", 0.0432, 0.5208, 0.1876], ["Si", 0.6579, 0.0543, 0.9769], ["O", 0.0116, 0.6174, 0.3749], ["O", 0.2979, 0.4983, 0.9425], ["O", 0.7384, 0.9437, 0.7038], ["O", 0.5194, 0.7164, 0.9185], ["O", 0.9895, 0.0069, 0.344], ["O", 0.3331, 0.067, 0.8249], ["O", 0.6679, 0.3425, 0.7171], ["Be", 0.0927, 0.2611, 0.005], ["Be", 0.0274, 0.7075, 0.0415], ["O", 0.5371, 0.7922, 0.1287], ["O", 0.2021, 0.8711, 0.4015], ["Be", 0.7886, 0.1339, 0.5158], ["Si", 0.5416, 0.6655, 0.7959], ["Si", 0.6977, 0.4661, 0.7667], ["Si", 0.6075, 0.2605, 0.626], ["Si", 0.3951, 0.2234, 0.0889], ["Si", 0.5463, 0.2692, 0.3846], ["O", 0.783, 0.1157, 0.9595], ["O", 0.6731, 0.1348, 0.611]]}, "structure_after_r2scan": {"lattice_angstrom": [[11.633, -0.081, -0.163], [-0.081, 11.997, -0.341], [-0.163, -0.341, 12.192]], "sites_fractional": [["O", 0.777, 0.4808, 0.8654], ["O", 0.287, 0.4243, 0.367], ["Si", 0.6504, 0.1845, 0.1757], ["O", 0.1344, 0.6083, 0.0319], ["Si", 0.0442, 0.6392, 0.2494], ["O", 0.1492, 0.5106, 0.5091], ["O", 0.8351, 0.8198, 0.8582], ["Be", 0.4714, 0.0625, 0.83], ["Be", 0.2238, 0.9637, 0.4864], ["O", 0.3644, 0.5706, 0.5307], ["O", 0.8636, 0.2325, 0.5231], ["O", 0.3133, 0.3628, 0.5659], ["Si", 0.8738, 0.6146, 0.6654], ["Be", 0.1946, 0.1809, 0.5323], ["O", 0.5331, 0.2252, 0.1216], ["Be", 0.1326, 0.8726, 0.9028], ["O", 0.3725, 0.7916, 0.2781], ["Si", 0.8983, 0.5429, 0.897], ["O", 0.4472, 0.773, 0.5222], ["Be", 0.2182, 0.0253, 0.2191], ["O", 0.8394, 0.7491, 0.6548], ["O", 0.6439, 0.7495, 0.7518], ["O", 0.9705, 0.2385, 0.0388], ["Si", 0.4518, 0.7598, 0.0286], ["O", 0.7609, 0.2502, 0.1323], ["O", 0.3631, 0.8539, 0.0028], ["Be", 0.2906, 0.4107, 0.056], ["O", 0.0909, 0.2449, 0.5099], ["O", 0.6145, 0.9205, 0.5477], ["O", 0.3712, 0.6551, 0.0704], ["O", 0.9821, 0.457, 0.9552], ["Be", 0.4161, 0.5813, 0.1657], ["Si", 0.2375, 0.8147, 0.2814], ["O", 0.43, 0.9735, 0.4455], ["O", 0.9626, 0.2191, 0.326], ["O", 0.9754, 0.7294, 0.1744], ["Be", 0.935, 0.7585, 0.9112], ["Si", 0.3526, 0.2876, 0.6664], ["O", 0.5063, 0.6223, 0.2478], ["O", 0.642, 0.1994, 0.3071], ["Si", 0.8589, 0.1751, 0.0685], ["O", 0.3531, 0.4688, 0.1698], ["Si", 0.7589, 0.8225, 0.7443], ["O", 0.2311, 0.961, 0.619], ["O", 0.188, 0.9722, 0.9751], ["O", 0.3409, 0.049, 0.2611], ["Si", 0.3693, 0.0764, 0.3863], ["O", 0.7595, 0.5381, 0.6606], ["Si", 0.1699, 0.8432, 0.6628], ["O", 0.55, 0.1058, 0.9257], ["Si", 0.9698, 0.2724, 0.4532], ["O", 0.8818, 0.8354, 0.4549], ["Si", 0.5036, 0.7555, 0.2546], ["Si", 0.9959, 0.102, 0.2651], ["O", 0.0427, 0.8367, 0.6155], ["O", 0.3514, 0.3508, 0.7811], ["O", 0.955, 0.5938, 0.5658], ["O", 0.6655, 0.0519, 0.1244], ["O", 0.1537, 0.3762, 0.0617], ["O", 0.2442, 0.7407, 0.6099], ["O", 0.3716, 0.315, 0.0031], ["Si", 0.0184, 0.5257, 0.4666], ["Si", 0.0735, 0.4854, 0.0572], ["O", 0.5206, 0.0208, 0.7215], ["O", 0.3439, 0.1052, 0.0429], ["O", 0.904, 0.6541, 0.9788], ["Be", 0.7937, 0.9724, 0.1591], ["Si", 0.2782, 0.4675, 0.4948], ["O", 0.619, 0.3067, 0.4983], ["O", 0.0493, 0.7977, 0.9606], ["O", 0.9583, 0.4073, 0.4392], ["Si", 0.3709, 0.6932, 0.5939], ["Si", 0.6323, 0.0066, 0.6519], ["O", 0.4996, 0.3737, 0.3224], ["Be", 0.3481, 0.3846, 0.8974], ["Si", 0.252, 0.0864, 0.9385], ["Be", 0.9319, 0.8084, 0.5613], ["O", 0.4468, 0.1877, 0.4129], ["O", 0.7814, 0.0326, 0.4394], ["O", 0.6592, 0.9192, 0.9393], ["O", 0.9404, 0.5981, 0.7826], ["O", 0.1173, 0.1001, 0.2102], ["O", 0.2091, 0.8934, 0.1754], ["O", 0.3345, 0.2668, 0.2039], ["Be", 0.2666, 0.5982, 0.0034], ["Si", 0.515, 0.8708, 0.4647], ["O", 0.5785, 0.5421, 0.785], ["Be", 0.7712, 0.8667, 0.9639], ["Si", 0.8618, 0.9403, 0.3843], ["O", 0.4298, 0.6853, 0.7154], ["O", 0.2654, 0.1779, 0.6488], ["O", 0.1732, 0.6924, 0.2601], ["Si", 0.3697, 0.3841, 0.2701], ["O", 0.2485, 0.0884, 0.4537], ["O", 0.1777, 0.852, 0.792], ["O", 0.8314, 0.8744, 0.0729], ["O", 0.165, 0.1857, 0.9313], ["O", 0.5759, 0.8213, 0.3545], ["O", 0.4805, 0.2378, 0.6473], ["O", 0.8118, 0.8945, 0.2611], ["O", 0.8904, 0.0797, 0.1638], ["Be", 0.279, 0.0614, 0.6995], ["Be", 0.2628, 0.9044, 0.0595], ["Be", 0.8756, 0.8162, 0.1739], ["O", 0.0271, 0.5196, 0.1782], ["Si", 0.6575, 0.0472, 0.9792], ["O", 0.0031, 0.6109, 0.3689], ["O", 0.2971, 0.488, 0.9527], ["O", 0.7434, 0.9499, 0.713], ["O", 0.5167, 0.709, 0.9209], ["O", 0.9821, 0.002, 0.3482], ["O", 0.3289, 0.0661, 0.8247], ["O", 0.6697, 0.3463, 0.7118], ["Be", 0.0945, 0.2576, 0.0099], ["Be", 0.0316, 0.7053, 0.0442], ["O", 0.5391, 0.7944, 0.1322], ["O", 0.2033, 0.8758, 0.3949], ["Be", 0.7869, 0.1336, 0.514], ["Si", 0.54, 0.6727, 0.7947], ["Si", 0.6933, 0.4741, 0.7556], ["Si", 0.6117, 0.2595, 0.6197], ["Si", 0.398, 0.2224, 0.0914], ["Si", 0.552, 0.2684, 0.3838], ["O", 0.7859, 0.1072, 0.9676], ["O", 0.6774, 0.1345, 0.6122]]}, "run_times": ["r²SCAN and HSE06 on the channel's crystal in our DFT code (4 atoms): 11 s on 16 vCPUs (Intel Xeon).", "melt, quench and vibrations of the glass with PET-MAD, 6 runs (125 atoms): 1,884 to 1,982 s each on 4 vCPUs (AMD EPYC).", "r²SCAN relaxation of the glass in our DFT code, 6 runs (125 atoms): 118 to 364 s each on 16 vCPUs (AMD EPYC).", "levels of the glass in our DFT code, once with HSE06 and twice with dielectric-dependent PBE0, 6 runs (125 atoms): 246 to 397 s each on 16 vCPUs (AMD EPYC, Intel Xeon).", "melt and quench of the insulator on the channel with PET-MAD, 10 runs (307 atoms): 826 to 3,410 s each on 16 vCPUs (AMD EPYC, Intel Xeon).", "r²SCAN relaxation of the stack in our DFT code, 10 runs (397 atoms): 290 to 1,645 s each on 16 vCPUs (AMD EPYC, Intel Xeon)."]}